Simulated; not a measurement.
{"formula": "HfSe", "space_group": "P-6m2", "property": "band gap", "method": {"name": "HSE06, without phonons or spin–orbit coupling, but for the values that name the coupling", "program": "dft", "known_error": "In our tests HSE06 closed several narrow gaps, of up to 0.3 eV, and an optical one of 0.75 eV. A zero can also be false where the real crystal has a lower symmetry."}, "notes": ["The calculation keeps the crystal's symmetry, so it could miss a gap that needs orbitals or charges to order, or atoms to pair."], "values": {"band_gap_eV": 0.0, "band_gap_with_spin_orbit_eV": 0.0}, "structure": {"cell": {"a": 3.515, "c": 3.613}, "sites": [["Hf", "1a", 0, 0, 0], ["Se", "1d", "1/3", "2/3", 0.5]], "relaxed_in": "r²SCAN", "starting_structure": "a calculated one from the Alexandria database"}, "ground_state": {"method": "r²SCAN", "program": "dft", "energy_above_hull_meV_per_atom": 0, "band_gap_eV": 0.0, "band_gap_with_spin_orbit_eV": 0.0, "magnetic_order": "none"}, "notes_on_the_results": {"notes": ["The valence and conduction bands overlap, by at least 0.20 eV.", "When HSE06 is made self-consistent with spin–orbit coupling, any gap is still under 0.05 eV.", "The remaining notes are on the crystal's structure and ground state.", "Spin–orbit coupling takes the ground state's density of states at the Fermi level from 0.06 to 0.09 per eV per atom."]}, "run_times": {"this_property": ["HSE06 single point with band energies (2 atoms, 8×8×8 k-mesh, bands at 7 k-points): 43 s on 16 vCPUs (AMD EPYC).", "HSE06+SOC single point with band energies (2 atoms, 8×8×8 k-mesh, bands at 2 k-points): 74 s on 16 vCPUs (AMD EPYC).", "Together these used 31 vCPU-minutes."]}}